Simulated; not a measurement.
{"formula": "Ti2SnC", "space_group": "P6_3/mmc", "property": "relaxed structure and ground state", "method": {"name": "LDA", "program": "dft", "in_general": "The crystal is relaxed with density functional theory in a plane-wave PAW code, using LDA, the local density approximation, with spin. DFT starts from a learned potential's guess (PET-MAD or PET-OMat) where that lies near the starting structure, and from the starting structure too where the guess goes far. A few collinear magnetic orders are tried wherever a moment survives, and the relaxation keeps the starting symmetry unless such an order lowers it. All this is at 0 K, for perfectly ordered crystals, without zero-point energy, spin–orbit coupling, a Hubbard U or long-range dispersion forces.", "caveats": ["Its PAW files were made for PBE, and in tests two programs' LDA formation energies typically differed by 0.01 eV per atom, and by 0.02 in oxides."]}, "structure": {"cell": {"a": 3.113, "c": 13.509}, "sites": [["Ti", "4f", "1/3", "2/3", 0.5813], ["Sn", "2c", "1/3", "2/3", 0.25], ["C", "2a", 0, 0, 0]], "relaxed_in": "LDA", "starting_structure": "a calculated one from the Materials Project", "before_relaxation": {"space_group": "P6_3/mmc", "cell": {"a": 3.17, "c": 13.695}, "sites": [["Ti", "4f", "1/3", "2/3", 0.5813], ["Sn", "2c", "1/3", "2/3", 0.25], ["C", "2a", 0, 0, 0]]}}, "values": {"volume_Å3_per_atom": 14.17, "density_g_per_cm3": 6.64, "formation_energy_eV_per_atom": -0.83, "band_gap_eV": 0.0, "magnetic_order": "none"}, "notes_on_the_results": {"notes": ["Relaxed Ti₂SnC: space group P6_3/mmc, 8 atoms in the primitive cell, 14.17 Å³ per atom, 6.64 g/cm³", "Neighbours: Ti has 3 C at 2.11 Å, 9 Ti (3 at 2.84 and 6 at 3.11 Å) and 3 Sn at 2.90 Å. Sn has 6 Ti at 2.90 Å and 6 Sn at 3.11 Å [anticuboctahedron]. C has 6 Ti at 2.11 Å [CTi₆ octahedron, angles 85 to 95°].", "Formation energy: −0.830 eV per atom, from ω-Ti (space group P6/mmm; LDA puts this form 24 meV per atom lower than hcp Ti), white Sn (space group I4_1/amd; LDA puts this form 18 meV per atom lower than grey Sn) and graphite (space group P6_3/mmc).", "Magnetism: no moments. No lower state came from starting with parallel spins.", "Band gap (LDA): none, so it is a metal. The density of states at the Fermi level, averaged over about 0.1 eV, is 0.44 per eV per atom."]}, "run_times": {"this_calculation": ["LDA single point, 5 runs (8 atoms): from 5 s (363 k-points, light settings) to 10 s (1,024 k-points) on 4 vCPUs (Intel Xeon), summing to 36 s.", "LDA relaxation, 2 runs (8 atoms): 10 s (432 k-points, 6 steps) and 16 s (1,024 k-points, 4 steps) on 4 vCPUs.", "LDA single point with band energies (8 atoms, 507 k-points, bands at 164 k-points): 13 s on 4 vCPUs (Intel Xeon).", "Together these used 5.0 vCPU-minutes."]}}